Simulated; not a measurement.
{"material": "amorphous Zr₅₈Hf₄₂ oxynitride with 20% N", "nominal_atomic_percent": {"Hf": 14.9, "N": 12.9, "O": 51.61, "Zr": 20.58}, "how_its_cells_were_made": "The learned potential PET-MAD-S 1.6 cooled 6 melts of about 99 atoms (starting temperature 4100 to 4500 K) at 91 to 280 K/ps, with its pressure corrected to DFT's, to 45% of their starting temperature, and then to 300 K in a few ps. VASP, in r²SCAN+rVV10 without spin, then relaxed each glass's atoms and volume at 0 K. Springs kept the hot anions from pairing. So fast a quench leaves more disorder than a real glass has, and the composition may really crystallise or unmix.", "cells": 6, "density": {"method": "The volume that VASP's r²SCAN+rVV10 gave after the learned potential's quench.", "known_error": "It was 4% from the measured density (root mean square) in 45 oxide glasses and dense films.", "g_per_cm3": 7.26}, "thermal_conductivity": {"method": "Calculated by the harmonic theory of Allen and Feldman, in r²SCAN+rVV10 without spin, by our plane-wave PAW DFT code. That relaxed each cell's atoms again at its volume, to 0.003 eV/Å, and found its force constants by perturbation theory, at 500 eV and Γ. They were interpolated to 4×4×4 wavevectors, with the long-ranged forces of the Born charges. A mode's diffusivity sums its couplings to the others by the heat flux, and we gave that sum's delta function a Gaussian's standard deviation of 1.1 to 1.2 meV, which is four spacings of the lower half of the modes. The modes have Bose–Einstein statistics, and the structure is frozen at every temperature. Anharmonicity, the long free paths of sound waves, any electrons' heat and a film's interfaces are left out.", "known_error": "It usually reads low, and it failed its check on films. For about 55 bulk oxide glasses at room temperature, it gave a median 0.8 of the measured value, and 0.65 to 1.1 for eight in ten. About a quarter of those were measured as diffusivities, which we multiplied by our own heat capacities. For 19 oxide and nitride films the median was 0.8 too, but that range was 0.5 to 1.6, and it predicted the changes between one laboratory's films no better than assuming none. In–Zn and In–Ga–Zn oxides read 0.45 to 0.75, and no oxide of Hf or Zr could be checked. Other temperatures are nearly unchecked, and the cold values can be much lower still, as Si₃N₄'s was at 100 K.", "numerical_tests": "In tests on three to fourteen oxide cells each, other k-points, a higher cutoff or HSE06 moved the value at 300 K by under 2%. Twice the atoms moved Al₂O₃'s by 2%, and SiO₂'s by −1 ± 8%. VASP's force constants, with our own sum, agreed within 3% in two cells.", "cautions": ["Some of these results are doubtful; see the notes after them."], "at_300_k_w_per_m_k": 0.903, "its_standard_error_over_the_cells": 0.01, "by_cell_at_300_k_w_per_m_k": {"1": 0.908, "2": 0.924, "3": 0.883, "4": 0.885, "5": 0.948, "6": 0.87}, "thermal_diffusivity_at_300_k_mm2_per_s": 0.364, "by_temperature_w_per_m_k": {"100 K": 0.435, "150 K": 0.611, "200 K": 0.742, "250 K": 0.836, "300 K": 0.903, "400 K": 0.986, "500 K": 1.03, "600 K": 1.06}, "notes_on_the_results": {"cautions": ["In cells 2 and 3, the Bragg reflections are near or over our limit for a glass, so there may be some crystalline order.", "In cell 1, some interpolated modes away from Γ are imaginary, and are left out."]}}, "minimum_thermal_conductivity": {"method": "Cahill and Pohl's formula, for comparison, with the speeds of sound from Voigt's averages of VASP's r²SCAN+rVV10 elastic constants. For those a learned potential proposed how the ions follow a strain.", "known_error": "For about 75 oxides and nitrides, the value at 300 K was a median 1.0 times the measured one, and 0.7 to 1.6 for eight in ten. Such cells' Young's moduli average about a fifth under the measured ones, so the speeds are probably a tenth low.", "longitudinal_and_transverse_speeds_km_per_s": [5.34, 2.77], "at_300_k_w_per_m_k": 0.98, "at_high_temperature_w_per_m_k": 1.1}, "thermodynamics": {"method": "Our harmonic sums over the same r²SCAN+rVV10 modes of our DFT code, at constant volume.", "known_error": "They weren't checked against measurements. They leave out anharmonicity, expansion, the glass transition and the configurational entropy.", "heat_capacity_j_per_g_k": {"100 K": 0.138, "150 K": 0.211, "200 K": 0.268, "250 K": 0.311, "300 K": 0.341, "400 K": 0.381, "500 K": 0.403, "600 K": 0.416}, "vibrational_entropy_at_300_k_j_per_k_and_mole_of_atoms": 19.6, "zero_point_energy_mev_per_atom": 67.9}, "vibrations": {"method": "Our sums over the same harmonic r²SCAN+rVV10 modes and Allen–Feldman diffusivities of our DFT code, with the cells pooled. A participation ratio is 1 where all atoms share a mode's energy equally.", "known_error": "They weren't checked against measurements. In four cells of various glasses, VASP's wavenumbers agreed within about 5 cm⁻¹ (root mean square). So small a cell describes the lowest band poorly, and overstates a localised mode's participation ratio.", "columns": ["per cent of the modes", "their mean diffusivity in mm²/s", "per cent of the conductivity at 300 K", "their mean participation ratio at Γ", "per cent of the infrared intensity at Γ, by the Born charges of every cell"], "by_wavenumber_per_cm": {"0 to 50": [1.5, 0.975, 5.3, 0.17, 0.1], "50 to 100": [6.7, 0.525, 12.5, 0.23, 0.7], "100 to 150": [9.7, 0.428, 14.6, 0.27, 1.5], "150 to 200": [9.0, 0.401, 12.4, 0.34, 3.2], "200 to 250": [8.7, 0.341, 9.8, 0.37, 6.4], "250 to 300": [8.2, 0.3, 7.7, 0.38, 11.4], "300 to 350": [7.3, 0.292, 6.3, 0.37, 13.8], "350 to 400": [7.1, 0.318, 6.3, 0.36, 16.5], "400 to 450": [7.2, 0.338, 6.3, 0.35, 13.2], "450 to 500": [7.3, 0.314, 5.4, 0.33, 10.8], "500 to 550": [6.6, 0.301, 4.4, 0.31, 8.3], "550 to 600": [5.6, 0.29, 3.2, 0.3, 5.2], "600 to 650": [3.8, 0.274, 1.9, 0.26, 2.7], "650 to 700": [3.2, 0.3, 1.5, 0.27, 1.7], "700 to 750": [3.7, 0.267, 1.4, 0.23, 1.6], "750 to 800": [2.8, 0.171, 0.6, 0.14, 1.5], "800 to 850": [1.4, 0.128, 0.2, 0.08, 1.1], "850 to 900": [0.3, 0.034, 0.0, 0.03, 0.2]}}, "dielectric_response": {"method": "Perturbation theory in r²SCAN+rVV10 by our DFT code, on a shifted 2×2×2 mesh, with the ions' part from the harmonic modes at Γ. One soft mode can dominate that part in a cell, so these are medians over every cell.", "known_error": "These weren't themselves checked against measurements. In 356 oxide cells both constants were a median 2% above those of a method in VASP, whose static constant erred by about 25% against measured oxides. That one was 1.6 to 1.8 times too high for five of nine films with much La or Zr, and only 0.4 to 0.6 of the four highest measured constants, those of Nb₂O₅, SrTa₂O₆, LaLuO₃ and a bismuth borate.", "electronic_dielectric_constant": 5.3, "static_dielectric_constant": 24.9, "mean_born_charges_e": {"Hf": 4.97, "N": -3.31, "O": -2.65, "Zr": 5.1}}, "notes_on_the_results": {"remarks": ["1 of the 6 melts showed Bragg peaks at first, and ended amorphous only when cooled again, faster."]}, "run_times": ["r²SCAN+rVV10 relaxation, perturbation theory with a field and Allen–Feldman sums in our DFT code, 6 runs (96 to 104 atoms): 610 to 743 s each on 16 vCPUs (AMD EPYC)."]}